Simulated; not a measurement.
{"formula": "MnB", "space_group": "Cmcm", "property": "magnetocrystalline anisotropy and orbital moments", "method": {"name": "r²SCAN with spin–orbit coupling, in the projected form, by second variation, summed by tetrahedra", "program": "dft", "known_error": "On 20 ferromagnetic metals in our tests, given their measured structures and orders, it had the measured easy direction for 16 and the anisotropy constant within a factor of two for 10, but another order can reverse its sign. r²SCAN has no unique form for spins that can tilt. On 60 random magnets with small cells, in the DFT code but with smearing, older PAW data and coarser k-meshes, the spin–orbit part in its multicollinear form, which we trust less, differed from the projected form's by a median of 21%, and had the other sign for 6. In the projected form, second variation came within 10% of self-consistent runs for 56 of the 58 of those that had both."}, "notes": ["The anisotropy field is 2K/M, the magnetic hardness is √(K/μ₀M²), and the bound on the energy product is for a coercivity as large as that field.", "The anisotropy is for 0 K, and includes the dipolar energy. We haven't tested the orbital moments against measurements.", "The remaining notes are on the crystal's structure and ground state.", "r²SCAN can give a metal moments that are too large, or that the real one lacks, and can choose the wrong order."], "structure": {"cell": {"a": 2.972, "b": 7.625, "c": 2.945}, "sites": [["Mn", "4c", 0, 0.1441, 0.25], ["B", "4c", 0, 0.4316, 0.25]], "relaxed_in": "r²SCAN", "starting_structure": "a calculated one from the Materials Cloud three-dimensional crystals database, as copied in the data set Massive Atomic Diversity"}, "values": {"anisotropy_constant_MJ_per_m3": 0.3, "anisotropy_energy_meV_per_magnetic_atom": 0.031, "easy_axis": "c", "hard_axis": "b", "direction_is_clear_of_the_k_point_error": true, "anisotropy_field_T": 0.51, "magnetic_hardness_parameter": 0.42, "bound_on_the_energy_product_kJ_per_m3": 386, "spin_magnetisation_T": 1.46, "orbital_moments_μB": {"spins along c": {"Mn": 0.024}, "spins along a": {"Mn": 0.022}}}, "measured": ["Measured: saturation moment per atom 0.77 μB (10 K, vibrating-sample magnetometry)."], "ground_state": {"method": "r²SCAN", "program": "dft", "energy_above_hull_meV_per_atom": 11, "magnetic_order": "ferromagnetic"}, "notes_on_the_results": {"notes": ["Spin–orbit coupling is added to the collinear state by second variation. In r²SCAN the spin moments within atomic spheres are Mn 2.16, B −0.11 μB.", "The easiest direction is c. Spins along a cost 0.0310 meV per magnetic atom more, and along b, the hardest, 0.1133. The barrier between the first two is K = 0.298 MJ/m³, to within about 0.015 from the k-points and how they are summed.", "In meV per magnetic atom, the energy along a less that along c is made of +0.0257 from spin–orbit coupling in second variation with smearing, −0.0027 from removing the smearing and +0.0081 from the dipolar fields between the atoms (without a sample's shape). Half the change in each element's spin–orbit energy is Mn +0.0259, B −0.0005. That splits what two elements cause together equally between them, and would add up to the first part if second order were exact.", "Orbital moments are means over a site's atoms, projected on orthogonalised (Löwdin) atomic orbitals, in second variation, and positive where parallel to the atom's spin.", "The dipolar part is summed over the spin density of the run without spin–orbit coupling. It leaves out each atom's field on itself, taking an atom to be all the points that lie nearest to it. With touching spheres as the atoms, it would be +0.0083 meV per magnetic atom, in place of +0.0081.", "In its projected form, r²SCAN sees the spin density only along the direction that is being tested, so a tilt of the spins away from that direction has no exchange field.", "The finest k-mesh has 12,000 points. The directions' energies are summed on it by tetrahedra, which have no smearing but converge more slowly with the k-mesh. The density, the spin and orbital moments and the elements' shares have a Gaussian smearing of 0.1 eV. The PAW data and the cutoff, of 528 eV, are the defaults of the DFT code.", "The remaining notes are on the crystal's structure and ground state.", "The crystal lies 11 meV per atom above another structure of this formula, a measured one (COD 4003013) in space group Pnma."]}, "run_times": {"this_property": ["r²SCAN single point (4 atoms, 1,500 k-points, spin-polarised): 10 s on 4 vCPUs (Intel Xeon).", "NumPy and SciPy, dipolar sum over the spin density: 1 s on 4 vCPUs (Intel Xeon).", "r²SCAN single point with force-theorem magnetic anisotropy, continued from the converged state (4 atoms, 1,500 k-points, 12,000-point k-mesh for the non-self-consistent bands, spin-polarised): 88 s on 4 vCPUs (Intel Xeon).", "Together these used 6.6 vCPU-minutes."]}}